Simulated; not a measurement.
{"formula": "MgAs2", "space_group": "I4_122", "property": "surface energy and band edges", "of": {"face": "(1 1 0)", "terminations": ["half a plane of Mg, with 2 As at 1.72 Å beneath it as cut", "half a plane of Mg, with 2 As at 1.72 Å beneath it as cut"]}, "method": {"name": "r²SCAN on a slab, with HSE06 for the band edges that are marked so", "program": "dft", "known_error": "In our tests on ten faces, ionisation energies were on average 0.4 eV off in HSE06 and 0.8 in r²SCAN, and up to 1.1 and 1.7 too low (MgO), and seven faces' affinities 0.3 and 0.4 eV off on average, and up to 0.9 and 1.2; the surface energy is untested."}, "notes": ["The cut leaves half of one plane on each side, and a face that ends in a whole plane can have very different values.", "The cut breaks 7.7 Mg–As (2.67 Å) bonds per nm², for the two new faces together.", "The slab's two sides end in the same planes, but their atoms may lie differently, so its energy and stress are their means, and any pair of numbers has one for each.", "The slab is bare and stoichiometric. A learned potential (PET-OMat) chose its cut and starting positions, from which r²SCAN relaxed it, with its middle held. A reconstruction may have been missed.", "The remaining notes are on the crystal's structure and ground state.", "The gap in r²SCAN is typically 20 to 30% too narrow, by our tests."], "caution": "Some of these results are doubtful; see the notes after them.", "values": {"mean_surface_energy_J_per_m2": 0.62, "ionisation_energy_eV": [4.62, 4.6], "electron_affinity_eV": [3.44, 3.42], "ionisation_energy_hse06_eV": [4.84, 4.81], "electron_affinity_hse06_eV": [3.35, 3.32], "mean_tensile_surface_stress_averaged_over_directions_N_per_m": -0.4, "outer_atoms_move_out_from_slab_middle_A": [{"Mg": -1.12}, {"Mg": -1.07}]}, "structure": {"cell": {"a": 7.945, "c": 4.602}, "sites": [["Mg", "4a", 0, 0, 0], ["As", "8f", 0.4432, 0.25, 0.125]], "relaxed_in": "r²SCAN", "starting_structure": "a calculated one from the Alexandria database", "slab": {"atoms": 48, "thickness_A": 22.5, "surface_cell": {"a": 6.07, "b": 8.9, "gamma": 73.1}}}, "ground_state": {"method": "r²SCAN", "program": "dft", "energy_above_hull_meV_per_atom": 46, "magnetic_order": "none"}, "notes_on_the_results": {"notes": ["Relaxing forms new Mg–As bonds of 2.68 Å in place of severed ones.", "It moves Mg atoms by up to 1.3 Å, so the values are of a face that has rearranged, and may no longer end as it was cut.", "The remaining notes are on the crystal's structure and ground state.", "Only estimates put some other structures of this formula higher, so one may still be lower. They rest on stored DFT results in the DFT code's r²SCAN+rVV10, shifted by a fit to the scale of the DFT code's r²SCAN. Only the shift depends on structures that a learned potential relaxed."]}, "run_times": {"this_property": ["The learned potential PET-OMat, first guess at the structure, which DFT may not use (6 atoms): 7 s on 4 vCPUs (AMD EPYC).", "The learned potential PET-OMat, screening and relaxations of candidate slabs, 3 runs (at most 128 atoms): from 57 s (1 face) to 7.5 min (13 faces) on 16 vCPUs (AMD EPYC), summing to 9.4 min.", "r²SCAN single point, 10 runs (cell with vacuum): from 19 s (30 atoms, 12 k-points) to 4.7 min (84 atoms, 36 k-points) on 16 vCPUs (AMD EPYC), summing to 14 min.", "r²SCAN single point, 11 runs: from 5 s (6 atoms, 108 k-points) to 4.9 min (12 atoms, 864 k-points) on 4 vCPUs, summing to 21 min.", "r²SCAN single point, 2 runs (cell with vacuum): 4 s (48 atoms, 12 k-points) and 10 s (84 atoms, 36 k-points) on one H100 GPU.", "r²SCAN relaxation in a fixed cell, 3 runs (6 k-points, cell with vacuum): from 75 s (30 atoms, 7 steps) to 2.8 min (36 atoms, 5 steps) on 4 vCPUs, summing to 6.6 min.", "r²SCAN single point, 4 runs: from 15 s (6 atoms, 240 k-points) to 2.3 min (30 atoms, 20 k-points, cell with vacuum) on 4 vCPUs, summing to 3.8 min.", "r²SCAN single point, 2 runs (cell with vacuum): 17 s (36 atoms, 12 k-points) and 2.0 min (48 atoms, 16 k-points) on 16 vCPUs (AMD EPYC).", "r²SCAN relaxation in a fixed cell, 5 runs (cell with vacuum): from 52 s (42 atoms, 12 k-points, 6 steps) to 3.9 min (84 atoms, 18 k-points, 6 steps) on 16 vCPUs (AMD EPYC), summing to 12 min.", "r²SCAN relaxation in a fixed cell, 2 runs (cell with vacuum): 1.8 min (48 atoms, 6 k-points, 4 steps) and 4.6 min (60 atoms, 3 k-points, 12 steps) on 4 vCPUs.", "r²SCAN single point with band energies, 4 runs (cell with vacuum): from 64 s (48 atoms, 12 k-points, bands at 20 k-points) to 6.7 min (84 atoms, 36 k-points, bands at 17 k-points) on 16 vCPUs (AMD EPYC), summing to 13 min.", "r²SCAN single point with band energies, 2 runs (6 atoms, bands at 1 k-point): 3 s (45 k-points) and 6 s (6×6×6 k-mesh) on 4 vCPUs (AMD EPYC).", "HSE06 single point with band energies (6 atoms, 6×6×6 k-mesh, bands at 2 k-points): 32 s on 16 vCPUs (AMD EPYC).", "HSE06 single point, 4 runs (cell with vacuum): from 55 s (36 atoms, 4 k-points) to 16 min (60 atoms, 8 k-points) on 16 vCPUs (AMD EPYC), summing to 23 min.", "Together these used 23 vCPU-hours and 14 s of an H100.", "These runs were for 4 cuts of its faces together."]}}